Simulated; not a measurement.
{"formula": "ZrSnTe", "space_group": "P4/nmm", "property": "Seebeck coefficient against doping and temperature", "of": {"carriers": "electrons"}, "method": {"name": "Boltzmann equation at a constant relaxation time, on HSE06's bands with spin–orbit coupling, as our own script fitted them to its levels and r²SCAN's", "program": "The DFT code and BoltzTraP2 26.3.1", "known_error": "In our tests on five undoped semimetals at 300 K, it had the wrong sign in two, and missed the measured coefficients by 8 to 79 μV/K, while it gave another, Fe₂VAl, a false gap of about 1 eV. In later tests with the DFT code on ScAs and WSi₂, whose bands overlap by over 1 eV, it had the right signs, and missed their small coefficients by up to 7 μV/K. Our only test on a doped crystal whose bands overlap by over 0.1 eV in r²SCAN was Cu₃SbSe₄, which is really a semiconductor, and there it missed measured coefficients by up to 370 μV/K."}, "notes": ["BoltzTraP2 interpolated the bands from 676 k-points that symmetry leaves distinct, and misses further points near the edges by about 7 meV.", "Each mass is that of one parabolic band with as many electrons and the same conductivity or Seebeck coefficient. Those are of the electrons alone, and count the undoped crystal's own among them.", "The values without an axis are for grains of all orientations side by side.", "While one sign of carrier conducts, the coefficient depends on how the relaxation time changes with energy, and not on its length. The second set of values has scattering in proportion to the density of states, which in doped crystals missed measurements by more, nearly always falling short, and sometimes had the wrong sign. Among undoped semimetals it had the measured sign in CoSi, NbP, NbAs, TaAs and ScAs, but on r²SCAN's bands not in Fe₂VAl.", "Doping only moves the Fermi level in the static crystal's bands, which is crude at 10²¹ per cm³. Phonon drag and polarons are left out, and whether the crystal can be so doped or so heated isn't calculated."], "caution": "Some of these results are doubtful; see the notes after them.", "structure": {"origin_choice": 2, "cell": {"a": 4.095, "c": 8.785}, "sites": [["Zr", "2c", 0.25, 0.25, 0.2635], ["Sn", "2a", 0.75, 0.25, 0], ["Te", "2c", 0.25, 0.25, 0.6198]], "relaxed_in": "r²SCAN", "starting_structure": "a calculated one from the Materials Project"}, "values": {"net_doping_per_cm3": [1e+18, 1e+19, 1e+20, 1e+21], "seebeck_coefficient_microvolt_per_K": {"300 K": [5, 2, -20, -36], "600 K": [16, 15, 3, -41], "900 K": [23, 22, 16, -25]}, "seebeck_coefficient_with_scattering_by_density_of_states_microvolt_per_K": {"300 K": [16, 15, 8, -28], "600 K": [34, 33, 26, -20], "900 K": [44, 44, 40, 2]}, "seebeck_coefficient_by_axis_microvolt_per_K": {"a": {"300 K": [7, 5, -18, -37], "600 K": [18, 17, 5, -42], "900 K": [24, 24, 18, -25]}, "c": {"300 K": [-36, -37, -43, -19], "600 K": [-27, -28, -33, -29], "900 K": [-19, -19, -22, -27]}}, "conductivity_over_relaxation_time_1e18_per_ohm_m_s": {"300 K": [76, 76, 78, 160], "600 K": [110, 110, 110, 150], "900 K": [140, 140, 140, 150]}, "conductivity_over_relaxation_time_by_axis_1e18_per_ohm_m_s": {"a": {"300 K": [110, 110, 110, 230], "600 K": [160, 160, 160, 220], "900 K": [210, 210, 200, 220]}, "c": {"300 K": [12, 12, 14, 23], "600 K": [15, 15, 15, 21], "900 K": [17, 17, 17, 20]}}, "undoped_seebeck_coefficient_microvolt_per_K": {"300 K": 5, "600 K": 16, "900 K": 23}, "undoped_seebeck_coefficient_with_scattering_by_density_of_states_microvolt_per_K": {"300 K": 16, "600 K": 34, "900 K": 44}, "undoped_seebeck_coefficient_by_axis_microvolt_per_K": {"a": {"300 K": 7, "600 K": 18, "900 K": 24}, "c": {"300 K": -36, "600 K": -27, "900 K": -19}}, "undoped_conductivity_over_relaxation_time_1e18_per_ohm_m_s": {"300 K": 76, "600 K": 110, "900 K": 140}, "undoped_conductivity_over_relaxation_time_by_axis_1e18_per_ohm_m_s": {"a": {"300 K": 110, "600 K": 160, "900 K": 210}, "c": {"300 K": 12, "600 K": 15, "900 K": 17}}, "undoped_carriers_of_each_sign_per_cm3": {"300 K": 1.8e+20, "600 K": 3e+20, "900 K": 4.5e+20}, "fermi_level_above_the_conduction_band_bottom_eV": {"300 K": [0.1, 0.1, 0.12, 0.22], "600 K": [0.1, 0.1, 0.11, 0.22], "900 K": [0.09, 0.09, 0.1, 0.21]}, "conductivity_mass_in_electron_masses": {"300 K": [0.13, 0.13, 0.14, 0.18], "600 K": [0.16, 0.16, 0.17, 0.22], "900 K": [0.21, 0.21, 0.21, 0.26]}, "seebeck_mass_in_electron_masses": {"300 K": [1.4, 1.4, 1.6, 1.4], "600 K": [1.5, 1.5, 1.5, 1.2], "900 K": [1.3, 1.3, 1.3, 1.1]}, "highest_power_factor_over_relaxation_time_1e10_W_per_m_K2_s": {"300 K": 36, "600 K": 26, "900 K": 9.4}, "doping_at_that_power_factor_per_cm3": {"300 K": 6e+20, "600 K": 9e+20, "900 K": 1e+21}, "seebeck_coefficient_at_that_power_factor_microvolt_per_K": {"300 K": -54, "600 K": -42, "900 K": -25}, "overlap_of_these_bands_eV": 0.26}, "ground_state": {"method": "r²SCAN", "program": "dft", "energy_above_hull_meV_per_atom": 0, "magnetic_order": "none"}, "notes_on_the_results": {"notes": ["The bands are r²SCAN's, corrected by a fit to HSE06's own levels at 50 k-points. Near the edges the fit misses a point that is left out of it by about 7 meV, on average.", "The bands have an overlap of 0.26 eV, against an overlap of 0.23 eV in r²SCAN with spin–orbit coupling. A narrow gap or an overlap can change much with the method, and these results with it. HSE06 was made self-consistent on a thin k-mesh, which can widen a narrow gap by about 0.05 eV.", "Within 0.3 eV of their bottom, the conduction bands have minima at a point near k = (0.19, 0.14, 0.5) (4 valleys), at a point near k = (0.2, 0.19, 0) (4 valleys, 0.12 eV higher) and at a point near k = (0.35, 0.03, 0) (4 valleys, 0.13 eV higher). Here k is in the reciprocal axes of the conventional cell. Valleys with a barrier of under 15 meV between them count as one.", "If the real crystal has a gap, even HSE06 may leave it too narrow or closed, since the structure was relaxed without one, which can move the bonds that set it.", "The undoped crystal's own electrons and holes change the coefficient by 10 μV/K or more up to 10²⁰ per cm³ at 300 K, up to 10²¹ at 600 K and up to 10²¹ at 900 K, and the second set's often at heavier doping and lower temperature too. Those values, of which some even have their sign reversed, hang on the overlap, and on giving electrons and holes the same relaxation time.", "The undoped values hang on the overlap, and the coefficient above all on the assumption that electrons and holes have the same relaxation time.", "The highest power factor is sought among the dopings of 10¹⁷ to 10²¹ per cm³ that give the coefficient the carriers' own sign, and leave the Fermi level within 0.5 eV of the overlap. At 900 K it is still rising at one of those limits. At 300, 600 and 900 K its coefficient is under 100 μV/K in size, so the carriers' own conduction of heat would leave a poor thermoelectric."]}, "run_times": {"this_property": ["r²SCAN+SOC single point with band energies, 9 runs (6 atoms, 384 k-points): from 13 s (bands at 10 k-points) to 29 s (bands at 147 k-points) on 16 vCPUs (AMD EPYC), summing to 2.8 min.", "Gaussian-process model of a hybrid's correction to the bands, 3 runs: 2 s each on 4 vCPUs (Intel Xeon), summing to 6 s.", "HSE06+SOC single point with band energies, 2 runs (6 atoms, 32 k-points, light settings): 72 s (bands at 18 k-points) and 77 s (bands at 22 k-points) on 16 vCPUs (AMD EPYC).", "BoltzTraP2, band interpolation and Boltzmann transport (6 atoms, 9 bands, 676 irreducible k-points): 17 s on 4 vCPUs (AMD EPYC).", "BoltzTraP2, band interpolation and search for valleys (6 atoms, 9 bands, 676 irreducible k-points): 20 s on 4 vCPUs (Intel Xeon).", "Together these used 88 vCPU-minutes."]}}